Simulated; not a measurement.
{"material": "amorphous SiO₂/largely crystalline HfO₂ with an oxide layer of 75% Sn and 25% Tc", "family": "dipole layers between amorphous silica and largely crystalline hafnia", "design": {"dopant": "Tc", "codopant": "Sn", "share": 75}, "added_cations_1e14_per_cm2": {"Sn": 5.44, "Tc": 1.81}, "method": "Learned potentials made this structure. NEP89 quenched the two films, and PET-MAD relaxed them, and then, with every mass set to 25 u, melted the middle of the stack at 5000 K, held it at 3200 K for 4.5 ps, cooled it to 1400 K in 9 ps and then to 100 K, and relaxed it. r²SCAN at 500 eV (PAW, Γ point, dipole correction) then relaxed it for up to 12 steps, towards 0.12 eV/Å. Atoms tagged 0 stayed where the potentials put them, and those tagged 2 moved as one body. The undoped stacks' and crystalline oxides' values were calculated beforehand in the DFT code, with the same PAW files. A threshold shift is the vacuum step of a blank, which is the same stack with a layer of HfO₂, less this stack's. In trials with Tc alone, no chain of bonds joined the silica to the hafnia in 8 of 11 cells. The shift of such a cell is that of two separate faces with the oxide between them, and not of a bonded gate stack.", "check_against_measurements": "This method missed its check: for six elements, differences between mean shifts were 0.32 V off, where 0.25 was allowed and predicting no change gives 0.44. That supports a large change's direction, and not its size. The other quantities are unchecked. No measured shift was compared for Sn. No measured shift was compared for Tc.", "limits": "There is no silicon channel, gate metal or fixed charge, and the layer was put at the interface by hand. The potentials have no explicit long-range electrostatics. PET-MAD's energies favour large dipoles more than r²SCAN's do, so it probably exaggerates differences between layers. The slab's free faces can set its gap. The melt's height is fixed by an assumed volume for each oxide, which the added thickness mostly repeats.", "note": "This is one small glass. Its step scatters from glass to glass by 0.6 to 1.2 V, depending on the layer, so only the mean of many is a prediction. A state's shares are as the DFT code divides it among the atoms, and another division would give other shares.", "zero_of_the_shifts": "The blank only adds HfO₂ to HfO₂, which should shift nothing, yet its vacuum step lies 0.26 ± 0.05 V from that of the stack with no layer, for an unknown cause. So the zero of these shifts is unsure by about that much, and those from the blank were mostly more negative than the measured ones.", "threshold_shift_of_all_cells_V": {"mean": 0.016, "standard_error": 0.079, "cells": 110, "mean_from_the_stack_with_no_layer": 0.303}, "r2SCAN": {"vacuum_step_hafnia_less_silica_eV": -1.786, "slab_gap_eV": 1.074, "highest_filled_state_shares": {"O": 0.95, "Si": 0.0, "Hf": 0.04, "Sn": 0.0, "Tc": 0.01}, "lowest_empty_state_shares": {"O": 0.47, "Si": 0.0, "Hf": 0.02, "Sn": 0.02, "Tc": 0.48}, "threshold_shift_V": 0.421, "largest_force_left_eV_per_angstrom": 0.618, "dopants": {"Sn": {"effective_coordination_number": 4.9, "oxygen_bond_angstrom": 2.035, "share_of_its_oxygens_on_Si": 0.36, "share_of_its_oxygens_on_Hf": 0.52}, "Tc": {"effective_coordination_number": 4.68, "oxygen_bond_angstrom": 1.79, "share_of_its_oxygens_on_Si": 0.1, "share_of_its_oxygens_on_Hf": 0.7}}, "Si_O_Si_bridges": 43, "oxygens_on_one_Si": 11, "O_O_bonds": 0}, "structure_from_the_learned_potentials": {"cell_angstrom": [10.5, 10.5, 30.0], "elements": "O O O O O Si Si O Si Si Si Si O O O O O O Si O O O Si O Si Si O Si Si O O O O O O Si O O O O Si O O O O Si Si Si O O O Si Si Si O O O O O O O Si O O O Si O O Si Si O O Hf O O O Hf Hf O O O O Hf O O Hf O O Hf O Hf O O O Hf O O O O O Hf Hf O O O O O O O Hf O O O O O O O Hf Hf Hf Hf O O O O O Hf O O Hf Hf O O Hf Hf O O Hf Hf O Hf Hf O O Sn O O O O O O Sn O O Sn O O Tc Sn O Sn O O O O O O O O Sn Tc", "tags": "000111011101001011000011101100111010001100010100101011000010011110001111122112112121112111222211122221122222211211121122211122222212112112111221111111111111111111111111111", "positions_angstrom": [[0.65, 7.372, 8.638], [7.923, 1.244, 8.867], [8.606, 9.774, 5.854], [0.5, 8.393, 14.404], [3.08, 10.421, 10.849], [7.844, 6.813, 10.089], [7.054, 9.508, 6.297], [6.596, 7.119, 11.137], [8.23, 2.782, 9.191], [5.947, 7.975, 12.409], [3.577, 5.791, 7.229], [3.65, 9.97, 12.329], [9.646, 9.429, 8.162], [1.666, 3.479, 5.302], [8.893, 8.05, 10.124], [0.365, 2.667, 7.4], [10.127, 6.432, 12.912], [1.051, 5.925, 10.685], [6.63, 6.561, 7.032], [2.725, 1.775, 6.924], [2.504, 6.864, 6.63], [7.392, 6.573, 8.477], [4.036, 3.909, 12.387], [0.955, 1.438, 11.34], [5.788, 5.528, 14.574], [6.426, 0.661, 8.605], [7.039, 3.211, 10.202], [0.44, 2.918, 10.772], [10.016, 9.482, 6.594], [9.395, 3.806, 5.53], [9.694, 2.728, 9.814], [8.816, 5.617, 10.673], [5.03, 4.754, 13.345], [0.58, 0.2, 6.411], [5.713, 0.831, 10.042], [1.262, 1.297, 7.414], [8.175, 3.65, 7.842], [7.003, 2.709, 5.603], [4.854, 2.824, 11.527], [3.421, 4.957, 11.289], [0.353, 3.848, 6.254], [1.536, 0.612, 8.842], [5.041, 6.431, 7.321], [10.482, 3.959, 11.912], [3.737, 4.37, 6.483], [7.088, 2.903, 15.951], [5.783, 1.675, 5.912], [3.136, 2.977, 5.918], [6.454, 2.569, 17.417], [4.432, 2.27, 5.185], [4.445, 8.573, 12.055], [7.929, 3.869, 6.256], [2.3, 5.022, 10.126], [1.562, 0.177, 10.389], [6.676, 9.743, 7.87], [6.801, 7.912, 6.127], [5.627, 1.62, 7.547], [6.175, 0.134, 5.471], [7.304, 1.723, 14.914], [0.434, 5.36, 6.87], [0.163, 8.031, 6.177], [10.228, 8.527, 9.37], [0.607, 9.371, 10.447], [5.632, 7.163, 13.839], [2.225, 10.155, 13.171], [0.928, 6.899, 7.083], [2.892, 5.455, 8.661], [7.207, 5.324, 6.145], [6.187, 2.08, 11.044], [10.211, 5.548, 11.579], [1.702, 3.508, 9.94], [4.614, 0.49, 13.132], [1.727, 9.268, 15.822], [1.483, 0.041, 22.802], [10.227, 8.146, 24.812], [8.624, 3.44, 16.227], [6.991, 2.218, 19.348], [3.23, 1.458, 23.285], [6.531, 9.089, 20.926], [10.194, 1.108, 21.201], [6.731, 0.088, 24.757], [9.053, 2.117, 18.492], [10.228, 6.706, 23.288], [1.935, 5.729, 13.767], [3.145, 3.994, 20.595], [8.399, 5.861, 20.433], [4.978, 7.821, 22.998], [7.009, 7.799, 16.745], [1.353, 0.222, 20.625], [3.502, 8.956, 15.192], [4.979, 9.294, 24.387], [8.49, 5.292, 22.802], [3.229, 0.088, 24.758], [8.476, 7.818, 23.0], [4.993, 10.312, 20.742], [3.278, 1.224, 21.205], [4.523, 8.644, 17.692], [6.725, 8.147, 24.815], [4.979, 2.572, 22.995], [6.731, 5.337, 24.757], [4.979, 4.044, 24.385], [1.631, 5.356, 20.727], [1.521, 0.819, 15.603], [10.232, 5.337, 24.762], [3.229, 5.339, 24.76], [3.23, 8.148, 24.812], [8.49, 0.041, 22.802], [1.482, 5.291, 22.803], [10.231, 0.086, 24.76], [10.473, 7.765, 18.77], [10.278, 6.275, 21.129], [8.48, 2.569, 23.0], [3.235, 6.543, 21.174], [9.435, 7.994, 17.081], [1.578, 6.543, 19.104], [1.479, 7.819, 23.001], [8.32, 3.888, 19.901], [3.255, 7.858, 18.87], [3.228, 6.708, 23.287], [6.727, 6.708, 23.288], [1.48, 9.294, 24.387], [5.654, 3.744, 19.676], [6.898, 1.173, 21.1], [0.474, 3.282, 17.267], [4.984, 0.045, 22.802], [10.231, 2.897, 24.809], [8.48, 9.292, 24.387], [6.728, 2.898, 24.811], [1.482, 2.569, 22.998], [1.482, 4.043, 24.387], [5.22, 4.632, 17.496], [3.232, 2.897, 24.812], [6.61, 6.257, 21.152], [4.863, 5.28, 20.662], [6.728, 1.459, 23.286], [5.905, 3.977, 15.546], [7.394, 5.769, 14.858], [8.483, 4.043, 24.387], [8.271, 6.182, 16.571], [8.577, 7.771, 19.724], [8.335, 9.788, 20.616], [10.231, 1.456, 23.285], [4.98, 5.294, 22.801], [7.775, 10.448, 18.772], [5.188, 8.182, 15.863], [4.885, 6.099, 15.921], [7.086, 5.34, 17.881], [3.306, 9.246, 20.296], [3.65, 3.484, 17.775], [10.078, 5.64, 15.477], [7.127, 1.522, 12.207], [3.419, 2.367, 19.356], [4.461, 6.111, 18.86], [1.795, 1.294, 19.052], [10.109, 1.958, 15.885], [6.392, 9.875, 15.53], [9.469, 0.129, 16.24], [0.749, 6.591, 14.585], [6.519, 0.37, 13.692], [0.007, 9.272, 20.102], [1.792, 1.538, 13.664], [0.539, 3.698, 19.928], [9.611, 5.527, 18.407], [1.614, 8.82, 17.853], [5.07, 1.16, 19.249], [2.889, 3.094, 13.216], [6.966, 9.162, 12.787], [1.747, 6.996, 15.991], [0.014, 2.299, 14.012], [7.956, 9.573, 16.931], [9.881, 3.666, 18.637]]}, "structure_after_r2SCAN": {"cell_angstrom": [10.5, 10.5, 30.0], "elements": "O O O O O Si Si O Si Si Si Si O O O O O O Si O O O Si O Si Si O Si Si O O O O O O Si O O O O Si O O O O Si Si Si O O O Si Si Si O O O O O O O Si O O O Si O O Si Si O O Hf O O O Hf Hf O O O O Hf O O Hf O O Hf O Hf O O O Hf O O O O O Hf Hf O O O O O O O Hf O O O O O O O Hf Hf Hf Hf O O O O O Hf O O Hf Hf O O Hf Hf O O Hf Hf O Hf Hf O O Sn O O O O O O Sn O O Sn O O Tc Sn O Sn O O O O O O O O Sn Tc", "tags": "000111011101001011000011101100111010001100010100101011000010011110001111122112112121112111222211122221122222211211121122211122222212112112111221111111111111111111111111111", "positions_angstrom": [[0.65, 7.372, 8.638], [7.923, 1.244, 8.867], [8.606, 9.774, 5.854], [0.6, 8.158, 14.266], [3.185, 10.318, 10.668], [7.888, 6.736, 10.043], [7.054, 9.508, 6.297], [6.624, 6.944, 11.07], [8.216, 2.777, 9.195], [5.969, 7.802, 12.295], [3.577, 5.791, 7.229], [3.711, 9.826, 12.149], [9.646, 9.429, 8.162], [1.666, 3.479, 5.302], [8.921, 7.98, 10.136], [0.365, 2.667, 7.4], [10.131, 6.349, 12.812], [1.027, 5.851, 10.607], [6.63, 6.561, 7.032], [2.725, 1.775, 6.924], [2.504, 6.864, 6.63], [7.392, 6.573, 8.477], [3.936, 3.715, 12.253], [1.056, 1.375, 11.292], [5.809, 5.276, 14.276], [6.426, 0.661, 8.605], [7.018, 3.15, 10.236], [0.458, 2.835, 10.727], [10.016, 9.482, 6.594], [9.395, 3.806, 5.53], [9.669, 2.657, 9.837], [8.836, 5.503, 10.583], [5.012, 4.565, 13.084], [0.58, 0.2, 6.411], [5.765, 0.722, 10.064], [1.262, 1.297, 7.414], [8.175, 3.65, 7.842], [7.003, 2.709, 5.603], [4.715, 2.626, 11.371], [3.345, 4.817, 11.224], [0.353, 3.848, 6.254], [1.536, 0.612, 8.842], [5.041, 6.431, 7.321], [10.533, 3.875, 11.887], [3.737, 4.37, 6.483], [7.19, 2.602, 15.641], [5.783, 1.675, 5.912], [3.136, 2.977, 5.918], [6.371, 2.13, 16.956], [4.432, 2.27, 5.185], [4.504, 8.43, 11.898], [7.929, 3.869, 6.256], [2.258, 4.944, 10.05], [1.63, 0.096, 10.342], [6.676, 9.743, 7.87], [6.801, 7.912, 6.127], [5.627, 1.62, 7.547], [6.175, 0.134, 5.471], [7.792, 1.309, 14.834], [0.434, 5.36, 6.87], [0.163, 8.031, 6.177], [10.227, 8.513, 9.36], [0.632, 9.332, 10.434], [5.613, 6.962, 13.692], [2.258, 9.956, 12.905], [0.928, 6.899, 7.083], [2.892, 5.455, 8.661], [7.207, 5.324, 6.145], [6.146, 2.006, 11.036], [10.214, 5.439, 11.49], [1.663, 3.439, 9.832], [4.643, 0.282, 13.078], [1.642, 8.937, 15.834], [1.271, -0.683, 22.223], [10.016, 7.423, 24.233], [8.552, 3.396, 16.059], [6.908, 1.447, 18.801], [3.019, 0.734, 22.706], [6.343, 8.403, 20.411], [10.056, 0.429, 20.584], [6.52, -0.636, 24.178], [8.926, 1.446, 17.642], [10.017, 5.982, 22.71], [2.026, 5.566, 13.546], [2.935, 3.258, 19.979], [7.973, 5.208, 19.577], [4.767, 7.097, 22.419], [6.975, 7.295, 16.351], [1.194, -0.525, 20.014], [3.453, 8.742, 15.184], [4.768, 8.57, 23.808], [8.279, 4.569, 22.224], [3.018, -0.635, 24.179], [8.265, 7.095, 22.422], [4.817, 9.6, 20.151], [3.078, 0.536, 20.592], [4.482, 8.083, 17.64], [6.514, 7.423, 24.236], [4.768, 1.848, 22.416], [6.519, 4.613, 24.178], [4.768, 3.32, 23.807], [1.384, 4.592, 20.169], [1.455, 0.452, 15.345], [10.021, 4.614, 24.183], [3.018, 4.615, 24.181], [3.019, 7.425, 24.234], [8.279, -0.683, 22.224], [1.27, 4.567, 22.224], [10.02, -0.637, 24.181], [10.353, 7.041, 18.55], [10.037, 5.563, 20.396], [8.268, 1.846, 22.421], [3.017, 5.816, 20.601], [9.424, 7.356, 16.774], [1.474, 5.794, 18.572], [1.267, 7.095, 22.423], [8.24, 3.097, 19.225], [3.107, 7.123, 18.622], [3.016, 5.985, 22.708], [6.516, 5.984, 22.71], [1.268, 8.57, 23.809], [5.585, 3.061, 19.189], [6.688, 0.493, 20.57], [0.393, 2.616, 16.724], [4.773, -0.679, 22.223], [10.02, 2.173, 24.23], [8.268, 8.569, 23.808], [6.516, 2.174, 24.232], [1.271, 1.846, 22.419], [1.27, 3.319, 23.808], [5.154, 4.031, 17.093], [3.02, 2.173, 24.233], [6.361, 5.564, 20.584], [4.642, 4.492, 20.163], [6.517, 0.736, 22.708], [6.001, 3.575, 15.116], [7.434, 5.428, 14.415], [8.272, 3.319, 23.808], [8.304, 5.619, 16.158], [8.329, 7.141, 19.193], [8.172, 9.073, 20.203], [10.02, 0.732, 22.707], [4.769, 4.57, 22.222], [7.705, 9.883, 18.354], [5.098, 7.824, 15.74], [4.917, 5.673, 15.66], [7.04, 4.976, 17.714], [3.108, 8.508, 20.041], [3.605, 2.855, 17.211], [10.181, 5.26, 15.189], [7.015, 1.513, 12.298], [3.26, 1.652, 18.735], [4.327, 5.406, 18.404], [1.67, 0.55, 18.387], [9.921, 1.249, 15.467], [6.367, 9.582, 15.407], [9.645, -0.648, 15.934], [0.812, 6.348, 14.387], [6.546, 0.121, 13.608], [-0.233, 8.47, 19.942], [1.791, 1.288, 13.488], [0.358, 2.954, 19.334], [9.596, 4.863, 17.882], [1.445, 8.324, 17.877], [4.942, 0.489, 18.648], [2.856, 2.903, 13.172], [7.024, 8.969, 12.674], [1.77, 6.738, 15.863], [-0.089, 1.875, 13.71], [8.004, 8.958, 16.578], [9.752, 3.029, 17.998]]}, "run_times": ["melt and quench of 2 cells with the learned potential PET-MAD, 64 runs (171 atoms): 4,347 to 7,940 s each on 4 vCPUs (AMD EPYC).", "r²SCAN relaxation, 126 runs (171 atoms): 133 to 1,594 s each on 16 vCPUs (AMD EPYC, Intel Xeon).", "HSE06 single point, 4 runs (171 atoms): 742 to 1,314 s each on 16 vCPUs (AMD EPYC)."]}